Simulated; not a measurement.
{"formula": "Gd2Zr2O7", "space_group": "Fd-3m", "property": "magnetic ground state among collinear orders", "method": {"name": "r²SCAN", "program": "dft", "known_error": "On compounds whose moments are Gd's in our tests, it told rightly whether a magnet has a net moment or is an antiferromagnet in 74 of 88, and gave a net moment to 14 of the 68 antiferromagnets."}, "notes": ["The moments are spins alone, and a site's is that within a sphere whose radius is about 0.4 of its atom's shortest bond.", "The gap in r²SCAN is typically 20 to 30% too narrow, by our tests."], "caution": "Some of these results are doubtful; see the notes after them.", "values": {"magnetic_order": "antiferromagnetic", "kind_of_order_is_decided_in_this_method": true, "net_moment_μB_per_formula_unit": 0.0, "site_moments_μB": {"Gd": [6.86, -6.86]}, "list_of_orders": [{"order": "spins opposed in 2/3 of the Gd–Gd pairs at 3.74 Å and 1/3 at 6.47 Å", "energy_meV_per_magnetic_atom": -2.2}, {"order": "the ground state's order (spins opposed in 2/3 of the Gd–Gd pairs at 3.74 Å and 2/3 at 6.47 Å)", "energy_meV_per_magnetic_atom": -2.2}, {"order": "spins opposed in half of the Gd–Gd pairs at 3.74 Å and half at 6.47 Å", "energy_meV_per_magnetic_atom": -1.6}, {"order": "spins opposed in 1/3 of the Gd–Gd pairs at 3.74 Å and 2/3 at 6.47 Å", "energy_meV_per_magnetic_atom": -1.1}, {"order": "parallel spins", "energy_meV_per_magnetic_atom": 0}]}, "structure": {"origin_choice": 2, "cell": {"a": 10.572}, "sites": [["Gd", "16c", 0, 0, 0], ["Zr", "16d", 0.5, 0.5, 0.5], ["O", "8a", 0.125, 0.125, 0.125], ["O", "48f", 0.4121, 0.125, 0.125]], "relaxed_in": "r²SCAN", "starting_structure": "a calculated one from the Materials Project"}, "ground_state": {"method": "r²SCAN", "program": "dft", "energy_above_hull_meV_per_atom": 19}, "notes_on_the_results": {"notes": ["By their coarse meshes of k-points, the list's energies can be several meV off.", "Learned potentials relaxed some other structures of this formula and put them higher, and DFT didn't calculate them, so one may still be lower.", "Spins are opposed in 2/3 of the Gd–Gd pairs at 3.74 Å. The spins form alternating (100) layers, 2.6 Å apart.", "This is the lowest state found from five collinear starts. The list's distances and energies, per Gd, are from rougher runs with fewer k-points, on the structure relaxed from parallel spins. With the full k-points, and relaxed only where that promised a gain, this state lies 2.1 meV per Gd below parallel spins. Relaxing this order promised next to no gain, so its structure is the one to which the parallel start relaxed."]}}